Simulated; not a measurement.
{"formula": "La2Co2O3Se2", "space_group": "I4/mmm", "property": "a calculation that gave no result", "of": {"calculation": "the vibrations' shifts with pressure"}, "method": {"name": "the vibrations' shifts with pressure, for the crystal as relaxed in r²SCAN", "program": "dft"}, "notes": ["The remaining notes are on the crystal's structure and ground state.", "r²SCAN can choose the wrong magnetic order, or give one to a crystal that really has none.", "r²SCAN puts the magnetic metals Cr, Fe and Co too low in energy beside many of their compounds, so this crystal's energy above the hull may be too high."], "caution": "The crystal's structure or ground state is in some doubt; see the notes after the results.", "structure": {"cell": {"a": 4.062, "c": 18.537}, "sites": [["La", "4e", 0, 0, 0.1834], ["Co", "4c", 0, 0.5, 0], ["O", "2a", 0, 0, 0], ["O", "4d", 0, 0.5, 0.25], ["Se", "4e", 0, 0, 0.4063]], "relaxed_in": "r²SCAN", "starting_structure": "a measured one from the Crystallography Open Database"}, "ground_state": {"method": "r²SCAN", "program": "dft", "energy_above_hull_meV_per_atom": 33, "magnetic_order": "antiferromagnetic"}, "notes_on_the_results": {"notes": ["It was stopped before it finished.", "The remaining notes are on the crystal's structure and ground state.", "In its magnetic order, a distortion shifts atoms by up to 0.02 Å, which is averaged out in the structure that is given.", "Without a U, the gap in r²SCAN of a compound with moments on an open d shell can be several times too narrow."]}, "run_times": {"this_calculation": ["r²SCAN relaxation in a fixed cell, 7 runs (36 atoms, 75 k-points, spin-polarised): from 1.8 min to 2.8 min (both of those: 4 steps) on 16 vCPUs (AMD EPYC), summing to 16 min.", "r²SCAN finite-difference Γ-point phonons with their ground state (36 atoms, 45 k-points, spin-polarised): 42 min on 16 vCPUs (AMD EPYC).", "r²SCAN finite-difference Γ-point phonons with their ground state, with its SCF unconverged (36 atoms, 144 k-points, spin-polarised): 2.4 h on 16 vCPUs (AMD EPYC).", "r²SCAN finite-difference Γ-point phonons with their ground state, unfinished (36 atoms, 144 k-points, spin-polarised): 13 h on 16 vCPUs (Intel Xeon).", "Together these used 258 vCPU-hours."]}}